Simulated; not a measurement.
{"material": "amorphous B₀.₇Sr₀.₃O₁.₃₅ on GaN", "family": "amorphous insulators on GaN and silicon carbide", "design": {"channel": "GaN", "host": "B", "guest": "Sr", "share": 0.3, "nitrogen": 0}, "what": "one periodic stack of amorphous B₀.₇Sr₀.₃O₁.₃₅ and GaN(0001), with two interfaces", "formula": "Ga120Sr16B38H18N120O82", "method": "Quenched from the melt with the learned potential PET-MAD, and partly relaxed in r²SCAN with the channel's inner planes held. The barriers use this stack's line-up, HSE06 edges for the channel, and dielectric-dependent PBE0 edges for the vibrating glass. The channel is two mirrored halves, whose backs are capped with hydrogen and face each other across a gap.", "check_against_measurements": {"summary": "Barriers for holes were compared with 18 photoemission values from three groups, mostly of simple oxides on GaN. A change of insulator within one group's values was 0.63 eV off, against 1.03 eV for predicting no change, but among the metal oxides alone it was hardly better than predicting no change. Barriers for electrons failed the same check (1.6 eV off, no better than no change), and oxynitrides, the interface's own dipole and the other properties are unchecked.", "properties": {"barrier for holes": {"bar": "missed, with an error in a change of 0.63 eV, where 0.5 was allowed and predicting no change gives 1.03", "least_change_taken_as_resolved": "0.65 eV"}}, "failed": {"barrier for electrons": "an error in a change of 1.63 eV, against a bar of 0.50 and 1.60 for predicting no change"}}, "known_limit": "Against 12 measured cases on GaN and SiC, ten of this method's conduction edges were within about 0.8 eV, as often high as low. MgO's was about 3 eV too low, and that of an oxide of Al and Ti 1.5 eV too high. So a change in the barrier for electrons between insulators was no better than predicting none.", "caveats": ["By our own rule, a cell is partly crystallised if its cations' strongest Bragg peak is over half a perfect crystal's. Glassy ones have 0.15 to 0.4 of it, and some lie between.", "The hybrid's gaps of these glasses can miss those of real films by about 2 eV either way. Silica's is 9.9 eV against a measured 8.9 (Afanas'ev and Stesmans, 2000), and MgO's barriers on GaN are 2.3 eV for holes and 0.1 for electrons, against a measured 1.2 and 2.8 (Supardan and colleagues, 2019)."], "quench_ps": 14.1, "partly_crystallised": false, "strongest_bragg_peak_of_the_cations": 0.171, "barriers_ev": {"electrons": 3.462, "holes": 1.313}, "r2scan_gap_at_one_k_point_ev": 1.474, "largest_force_left_ev_angstrom": 0.514, "structure_from_learned_potential": {"lattice_angstrom": [[9.567, 5.524, 0.0], [-9.567, 5.524, 0.0], [0.0, 0.0, 49.692]], "sites_fractional": [["Ga", 0.9994, 0.5041, 0.564], ["Ga", 0.1655, 0.8298, 0.5655], ["Ga", 0.9953, 0.9982, 0.5646], ["Ga", 0.1585, 0.3331, 0.5651], ["Ga", 0.3365, 0.6691, 0.5648], ["Ga", 0.3315, 0.1689, 0.5665], ["Ga", 0.4899, 0.49, 0.566], ["Ga", 0.6589, 0.8327, 0.5656], ["Ga", 0.5004, 0.0066, 0.564], ["Ga", 0.664, 0.3284, 0.5646], ["Ga", 0.8288, 0.6643, 0.5579], ["Ga", 0.8347, 0.1686, 0.5639], ["N", 0.1694, 0.6675, 0.5516], ["N", 0.3272, 0.0003, 0.5529], ["N", 0.1623, 0.1653, 0.5529], ["N", 0.3294, 0.4982, 0.5521], ["N", 0.498, 0.8382, 0.5514], ["N", 0.4986, 0.3303, 0.5518], ["N", 0.659, 0.6621, 0.5531], ["N", 0.8284, 0.9951, 0.5522], ["N", 0.669, 0.1674, 0.5505], ["N", 0.8283, 0.4974, 0.5514], ["N", 0.9983, 0.8314, 0.5519], ["N", 0.9972, 0.3383, 0.5507], ["Ga", 0.1677, 0.6668, 0.5125], ["Ga", 0.3327, 0.0006, 0.513], ["Ga", 0.1669, 0.1671, 0.513], ["Ga", 0.3323, 0.4996, 0.5128], ["Ga", 0.4994, 0.8342, 0.5124], ["Ga", 0.4997, 0.3327, 0.5127], ["Ga", 0.6634, 0.6659, 0.5122], ["Ga", 0.8324, 0.9994, 0.5127], ["Ga", 0.6673, 0.1666, 0.512], ["Ga", 0.8326, 0.4975, 0.5115], ["Ga", 0.0019, 0.8348, 0.5118], ["Ga", 0.9999, 0.3339, 0.5121], ["N", 0.0, 0.5, 0.4995], ["N", 0.1667, 0.8333, 0.4995], ["N", 0.0, 0.0, 0.4995], ["N", 0.1667, 0.3333, 0.4995], ["N", 0.3333, 0.6667, 0.4995], ["N", 0.3333, 0.1667, 0.4995], ["N", 0.5, 0.5, 0.4995], ["N", 0.6667, 0.8333, 0.4995], ["N", 0.5, 0.0, 0.4995], ["N", 0.6667, 0.3333, 0.4995], ["N", 0.8333, 0.6667, 0.4995], ["N", 0.8333, 0.1667, 0.4995], ["Ga", 0.0, 0.5, 0.4601], ["Ga", 0.1667, 0.8333, 0.4601], ["Ga", 0.0, 0.0, 0.4601], ["Ga", 0.1667, 0.3333, 0.4601], ["Ga", 0.3333, 0.6667, 0.4601], ["Ga", 0.3333, 0.1667, 0.4601], ["Ga", 0.5, 0.5, 0.4601], ["Ga", 0.6667, 0.8333, 0.4601], ["Ga", 0.5, 0.0, 0.4601], ["Ga", 0.6667, 0.3333, 0.4601], ["Ga", 0.8333, 0.6667, 0.4601], ["Ga", 0.8333, 0.1667, 0.4601], ["N", 0.1667, 0.6667, 0.4472], ["N", 0.3333, 1.0, 0.4472], ["N", 0.1667, 0.1667, 0.4472], ["N", 0.3333, 0.5, 0.4472], ["N", 0.5, 0.8333, 0.4472], ["N", 0.5, 0.3333, 0.4472], ["N", 0.6667, 0.6667, 0.4472], ["N", 0.8333, 1.0, 0.4472], ["N", 0.6667, 0.1667, 0.4472], ["N", 0.8333, 0.5, 0.4472], ["N", 0.0, 0.8333, 0.4472], ["N", 1.0, 0.3333, 0.4472], ["Ga", 0.1667, 0.6667, 0.4078], ["Ga", 0.3333, 1.0, 0.4078], ["Ga", 0.1667, 0.1667, 0.4078], ["Ga", 0.3333, 0.5, 0.4078], ["Ga", 0.5, 0.8333, 0.4078], ["Ga", 0.5, 0.3333, 0.4078], ["Ga", 0.6667, 0.6667, 0.4078], ["Ga", 0.8333, 1.0, 0.4078], ["Ga", 0.6667, 0.1667, 0.4078], ["Ga", 0.8333, 0.5, 0.4078], ["Ga", 0.0, 0.8333, 0.4078], ["Ga", 1.0, 0.3333, 0.4078], ["N", 0.0, 0.5, 0.395], ["N", 0.1667, 0.8333, 0.395], ["N", 0.0, 0.0, 0.395], ["N", 0.1667, 0.3333, 0.395], ["N", 0.3333, 0.6667, 0.395], ["N", 0.3333, 0.1667, 0.395], ["N", 0.5, 0.5, 0.395], ["N", 0.6667, 0.8333, 0.395], ["N", 0.5, 0.0, 0.395], ["N", 0.6667, 0.3333, 0.395], ["N", 0.8333, 0.6667, 0.395], ["N", 0.8333, 0.1667, 0.395], ["Ga", 0.0, 0.5, 0.3556], ["Ga", 0.1667, 0.8333, 0.3556], ["Ga", 0.0, 0.0, 0.3556], ["Ga", 0.1667, 0.3333, 0.3556], ["Ga", 0.3333, 0.6667, 0.3556], ["Ga", 0.3333, 0.1667, 0.3556], ["Ga", 0.5, 0.5, 0.3556], ["Ga", 0.6667, 0.8333, 0.3556], ["Ga", 0.5, 0.0, 0.3556], ["Ga", 0.6667, 0.3333, 0.3556], ["Ga", 0.8333, 0.6667, 0.3556], ["Ga", 0.8333, 0.1667, 0.3556], ["N", 0.1667, 0.6667, 0.3427], ["N", 0.3333, 1.0, 0.3427], ["N", 0.1667, 0.1667, 0.3427], ["N", 0.3333, 0.5, 0.3427], ["N", 0.5, 0.8333, 0.3427], ["N", 0.5, 0.3333, 0.3427], ["N", 0.6667, 0.6667, 0.3427], ["N", 0.8333, 1.0, 0.3427], ["N", 0.6667, 0.1667, 0.3427], ["N", 0.8333, 0.5, 0.3427], ["N", 0.0, 0.8333, 0.3427], ["N", 1.0, 0.3333, 0.3427], ["H", 0.3333, 1.0, 0.3222], ["H", 0.1667, 0.1667, 0.3222], ["H", 0.3333, 0.5, 0.3222], ["H", 0.5, 0.8333, 0.3222], ["H", 0.6667, 0.6667, 0.3222], ["H", 0.6667, 0.1667, 0.3222], ["H", 0.8333, 0.5, 0.3222], ["H", 0.0, 0.8333, 0.3222], ["H", 1.0, 0.3333, 0.3222], ["Ga", 0.9979, 0.4997, 0.0067], ["Ga", 0.1597, 0.8338, 0.9986], ["Ga", 0.0009, 0.9959, 0.9981], ["Ga", 0.1637, 0.3333, 0.0012], ["Ga", 0.3368, 0.6707, 0.9996], ["Ga", 0.3342, 0.164, 0.9984], ["Ga", 0.49, 0.4945, 0.0003], ["Ga", 0.6657, 0.8261, 0.999], ["Ga", 0.4954, 0.993, 0.9997], ["Ga", 0.6713, 0.3284, 0.9996], ["Ga", 0.8255, 0.6646, 0.0003], ["Ga", 0.8281, 0.1615, 0.0001], ["N", 0.1659, 0.6687, 0.0119], ["N", 0.3286, 0.9957, 0.0123], ["N", 0.1659, 0.1648, 0.012], ["N", 0.3273, 0.501, 0.0137], ["N", 0.5037, 0.8322, 0.0134], ["N", 0.503, 0.3314, 0.0114], ["N", 0.6574, 0.658, 0.0137], ["N", 0.8344, 0.9971, 0.0114], ["N", 0.6617, 0.1596, 0.0132], ["N", 0.8315, 0.5006, 0.0134], ["N", 0.9934, 0.8295, 0.0132], ["N", 0.9957, 0.3308, 0.0132], ["Ga", 0.1689, 0.6693, 0.0524], ["Ga", 0.333, 0.9998, 0.0516], ["Ga", 0.1667, 0.1654, 0.0516], ["Ga", 0.3332, 0.5009, 0.0525], ["Ga", 0.5015, 0.8337, 0.0521], ["Ga", 0.5003, 0.3329, 0.0515], ["Ga", 0.6651, 0.6658, 0.0524], ["Ga", 0.8336, 0.9988, 0.0514], ["Ga", 0.6655, 0.1653, 0.0522], ["Ga", 0.8313, 0.5004, 0.053], ["Ga", 0.9993, 0.8332, 0.052], ["Ga", 0.9996, 0.3314, 0.0531], ["N", 0.0, 0.5, 0.0651], ["N", 0.1667, 0.8333, 0.0651], ["N", 0.0, 0.0, 0.0651], ["N", 0.1667, 0.3333, 0.0651], ["N", 0.3333, 0.6667, 0.0651], ["N", 0.3333, 0.1667, 0.0651], ["N", 0.5, 0.5, 0.0651], ["N", 0.6667, 0.8333, 0.0651], ["N", 0.5, 0.0, 0.0651], ["N", 0.6667, 0.3333, 0.0651], ["N", 0.8333, 0.6667, 0.0651], ["N", 0.8333, 0.1667, 0.0651], ["Ga", 0.0, 0.5, 0.1045], ["Ga", 0.1667, 0.8333, 0.1045], ["Ga", 0.0, 0.0, 0.1045], ["Ga", 0.1667, 0.3333, 0.1045], ["Ga", 0.3333, 0.6667, 0.1045], ["Ga", 0.3333, 0.1667, 0.1045], ["Ga", 0.5, 0.5, 0.1045], ["Ga", 0.6667, 0.8333, 0.1045], ["Ga", 0.5, 0.0, 0.1045], ["Ga", 0.6667, 0.3333, 0.1045], ["Ga", 0.8333, 0.6667, 0.1045], ["Ga", 0.8333, 0.1667, 0.1045], ["N", 0.1667, 0.6667, 0.1174], ["N", 0.3333, 1.0, 0.1174], ["N", 0.1667, 0.1667, 0.1174], ["N", 0.3333, 0.5, 0.1174], ["N", 0.5, 0.8333, 0.1174], ["N", 0.5, 0.3333, 0.1174], ["N", 0.6667, 0.6667, 0.1174], ["N", 0.8333, 1.0, 0.1174], ["N", 0.6667, 0.1667, 0.1174], ["N", 0.8333, 0.5, 0.1174], ["N", 0.0, 0.8333, 0.1174], ["N", 1.0, 0.3333, 0.1174], ["Ga", 0.1667, 0.6667, 0.1568], ["Ga", 0.3333, 1.0, 0.1568], ["Ga", 0.1667, 0.1667, 0.1568], ["Ga", 0.3333, 0.5, 0.1568], ["Ga", 0.5, 0.8333, 0.1568], ["Ga", 0.5, 0.3333, 0.1568], ["Ga", 0.6667, 0.6667, 0.1568], ["Ga", 0.8333, 1.0, 0.1568], ["Ga", 0.6667, 0.1667, 0.1568], ["Ga", 0.8333, 0.5, 0.1568], ["Ga", 0.0, 0.8333, 0.1568], ["Ga", 1.0, 0.3333, 0.1568], ["N", 0.0, 0.5, 0.1697], ["N", 0.1667, 0.8333, 0.1697], ["N", 0.0, 0.0, 0.1697], ["N", 0.1667, 0.3333, 0.1697], ["N", 0.3333, 0.6667, 0.1697], ["N", 0.3333, 0.1667, 0.1697], ["N", 0.5, 0.5, 0.1697], ["N", 0.6667, 0.8333, 0.1697], ["N", 0.5, 0.0, 0.1697], ["N", 0.6667, 0.3333, 0.1697], ["N", 0.8333, 0.6667, 0.1697], ["N", 0.8333, 0.1667, 0.1697], ["Ga", 0.0, 0.5, 0.2091], ["Ga", 0.1667, 0.8333, 0.2091], ["Ga", 0.0, 0.0, 0.2091], ["Ga", 0.1667, 0.3333, 0.2091], ["Ga", 0.3333, 0.6667, 0.2091], ["Ga", 0.3333, 0.1667, 0.2091], ["Ga", 0.5, 0.5, 0.2091], ["Ga", 0.6667, 0.8333, 0.2091], ["Ga", 0.5, 0.0, 0.2091], ["Ga", 0.6667, 0.3333, 0.2091], ["Ga", 0.8333, 0.6667, 0.2091], ["Ga", 0.8333, 0.1667, 0.2091], ["N", 0.1667, 0.6667, 0.2219], ["N", 0.3333, 1.0, 0.2219], ["N", 0.1667, 0.1667, 0.2219], ["N", 0.3333, 0.5, 0.2219], ["N", 0.5, 0.8333, 0.2219], ["N", 0.5, 0.3333, 0.2219], ["N", 0.6667, 0.6667, 0.2219], ["N", 0.8333, 1.0, 0.2219], ["N", 0.6667, 0.1667, 0.2219], ["N", 0.8333, 0.5, 0.2219], ["N", 0.0, 0.8333, 0.2219], ["N", 1.0, 0.3333, 0.2219], ["H", 0.3333, 1.0, 0.2425], ["H", 0.1667, 0.1667, 0.2425], ["H", 0.3333, 0.5, 0.2425], ["H", 0.5, 0.8333, 0.2425], ["H", 0.6667, 0.6667, 0.2425], ["H", 0.6667, 0.1667, 0.2425], ["H", 0.8333, 0.5, 0.2425], ["H", 0.0, 0.8333, 0.2425], ["H", 1.0, 0.3333, 0.2425], ["B", 0.6878, 0.3527, 0.85], ["B", 0.7539, 0.289, 0.7315], ["B", 0.0014, 0.2272, 0.8645], ["O", 0.8767, 0.1397, 0.8741], ["B", 0.9861, 0.2655, 0.6132], ["O", 0.6695, 0.3104, 0.6015], ["O", 0.662, 0.2157, 0.7113], ["O", 0.0643, 0.154, 0.7299], ["O", 0.4148, 0.1361, 0.8286], ["O", 0.4845, 0.9657, 0.9633], ["O", 0.8389, 0.179, 0.9634], ["O", 0.9841, 0.2994, 0.6391], ["O", 0.2434, 0.3616, 0.6808], ["B", 0.0889, 0.6696, 0.6125], ["B", 0.3043, 0.6378, 0.7625], ["B", 0.1229, 0.7299, 0.8589], ["B", 0.0562, 0.8888, 0.9495], ["O", 0.9978, 0.4364, 0.6843], ["O", 0.3554, 0.3344, 0.6425], ["O", 0.7588, 0.4644, 0.8687], ["B", 0.8853, 0.5853, 0.8702], ["O", 0.4931, 0.7214, 0.6421], ["B", 0.5286, 0.191, 0.7038], ["O", 0.3419, 0.3086, 0.7712], ["B", 0.2968, 0.363, 0.9545], ["O", 0.0126, 0.9762, 0.9604], ["O", 0.9619, 0.7003, 0.776], ["O", 0.7885, 0.6483, 0.9641], ["B", 0.2708, 0.0724, 0.8221], ["O", 0.5584, 0.9401, 0.7465], ["O", 0.2473, 0.1034, 0.7967], ["O", 0.2044, 0.5146, 0.7692], ["O", 0.1576, 0.088, 0.8814], ["O", 0.3666, 0.6813, 0.6017], ["B", 0.4234, 0.8373, 0.9504], ["B", 0.7855, 0.2549, 0.9505], ["Sr", 0.8416, 0.4231, 0.6492], ["O", 0.2296, 0.7179, 0.8543], ["O", 0.1206, 0.8292, 0.9625], ["Sr", 0.5409, 0.0728, 0.9089], ["O", 0.4697, 0.6742, 0.8132], ["Sr", 0.8067, 0.0303, 0.7541], ["B", 0.7128, 0.7023, 0.9508], ["O", 0.7847, 0.2582, 0.9236], ["O", 0.9842, 0.6365, 0.8511], ["O", 0.476, 0.9304, 0.6486], ["O", 0.4363, 0.6765, 0.75], ["O", 0.0314, 0.8645, 0.9215], ["B", 0.9181, 0.8687, 0.6188], ["O", 0.5419, 0.8275, 0.6849], ["O", 0.1578, 0.1322, 0.663], ["O", 0.7121, 0.3437, 0.8244], ["O", 0.9947, 0.5489, 0.5996], ["B", 0.2483, 0.2689, 0.6635], ["B", 0.4584, 0.8167, 0.7522], ["O", 0.32, 0.7751, 0.7628], ["O", 0.1198, 0.3266, 0.601], ["O", 0.4885, 0.2521, 0.9231], ["O", 0.3362, 0.196, 0.6037], ["O", 0.1645, 0.8252, 0.6699], ["O", 0.895, 0.8848, 0.7694], ["O", 0.5157, 0.0564, 0.5995], ["O", 0.1215, 0.2815, 0.8811], ["O", 0.7198, 0.3101, 0.7563], ["B", 0.9902, 0.4635, 0.7102], ["O", 0.8634, 0.1805, 0.5999], ["O", 0.3042, 0.7154, 0.6687], ["O", 0.6721, 0.7895, 0.9631], ["O", 0.65, 0.9227, 0.8026], ["Sr", 0.7391, 0.1195, 0.8335], ["B", 0.4959, 0.7385, 0.6141], ["B", 0.592, 0.4409, 0.6979], ["Sr", 0.2441, 0.8384, 0.7163], ["O", 0.4255, 0.4604, 0.9646], ["O", 0.8972, 0.3351, 0.7269], ["B", 0.2465, 0.2273, 0.789], ["Sr", 0.9718, 0.4892, 0.7696], ["Sr", 0.6779, 0.6969, 0.6732], ["O", 0.6872, 0.4722, 0.6779], ["O", 0.1694, 0.3364, 0.9638], ["O", 0.4485, 0.4501, 0.6019], ["O", 0.4372, 0.8346, 0.9236], ["B", 0.6026, 0.1781, 0.6119], ["O", 0.3538, 0.0562, 0.8738], ["O", 0.5058, 0.3035, 0.7082], ["O", 0.0563, 0.5835, 0.724], ["O", 0.9157, 0.6531, 0.8956], ["O", 0.3427, 0.159, 0.962], ["O", 0.3529, 0.707, 0.9635], ["O", 0.5842, 0.232, 0.8641], ["B", 0.5964, 0.0515, 0.6531], ["O", 0.152, 0.802, 0.6024], ["O", 0.5498, 0.9364, 0.8648], ["B", 0.0296, 0.2389, 0.8103], ["Sr", 0.9735, 0.1946, 0.6836], ["O", 0.5635, 0.5373, 0.7086], ["B", 0.0242, 0.79, 0.8996], ["O", 0.2989, 0.2966, 0.931], ["B", 0.4526, 0.8015, 0.6615], ["O", 0.7755, 0.9575, 0.7021], ["B", 0.1945, 0.7347, 0.6596], ["O", 0.1738, 0.9901, 0.8398], ["B", 0.2061, 0.0043, 0.8684], ["B", 0.9306, 0.7939, 0.7724], ["O", 0.1516, 0.9829, 0.7303], ["B", 0.2146, 0.2281, 0.8733], ["O", 0.6717, 0.6567, 0.9255], ["B", 0.3787, 0.3251, 0.6152], ["O", 0.4323, 0.0717, 0.6931], ["Sr", 0.2349, 0.4955, 0.6414], ["O", 0.7398, 0.3335, 0.9652], ["O", 0.1136, 0.6425, 0.6386], ["O", 0.8574, 0.7712, 0.6351], ["B", 0.4483, 0.1444, 0.8557], ["O", 0.0252, 0.2812, 0.8378], ["Sr", 0.5246, 0.2515, 0.7827], ["Sr", 0.9845, 0.1508, 0.9245], ["O", 0.3261, 0.3081, 0.8591], ["Sr", 0.3361, 0.4239, 0.7287], ["Sr", 0.4458, 0.6237, 0.9228], ["Sr", 0.7161, 0.4596, 0.9247], ["B", 0.5595, 0.7969, 0.8073], ["B", 0.491, 0.8066, 0.8691], ["O", 0.4494, 0.6797, 0.8745], ["O", 0.9191, 0.1994, 0.7949], ["Sr", 0.2876, 0.502, 0.8411], ["B", 0.3829, 0.233, 0.9383], ["O", 0.1602, 0.26, 0.8038], ["O", 0.9814, 0.9675, 0.6018], ["O", 0.699, 0.0606, 0.6697], ["O", 0.6213, 0.1735, 0.6399], ["Sr", 0.3092, 0.0458, 0.6486], ["B", 0.6705, 0.9485, 0.6875], ["O", 0.1223, 0.8444, 0.8784], ["O", 0.6222, 0.802, 0.6016], ["B", 0.1065, 0.0661, 0.7299]]}, "structure_after_r2scan": {"lattice_angstrom": [[9.567, 5.524, 0.0], [-9.567, 5.524, 0.0], [0.0, 0.0, 49.692]], "sites_fractional": [["Ga", 0.0028, 0.505, 0.5648], ["Ga", 0.1686, 0.8298, 0.5661], ["Ga", 0.9995, 0.0001, 0.5644], ["Ga", 0.1618, 0.3342, 0.5651], ["Ga", 0.3409, 0.6698, 0.5651], ["Ga", 0.3342, 0.1687, 0.5665], ["Ga", 0.4919, 0.4894, 0.5661], ["Ga", 0.6627, 0.8338, 0.5653], ["Ga", 0.5037, 0.0071, 0.5645], ["Ga", 0.6664, 0.3286, 0.5648], ["Ga", 0.8308, 0.6646, 0.5586], ["Ga", 0.8383, 0.1704, 0.5647], ["N", 0.1726, 0.668, 0.5519], ["N", 0.3302, 0.0002, 0.553], ["N", 0.1659, 0.1669, 0.5526], ["N", 0.3323, 0.4988, 0.552], ["N", 0.5011, 0.8392, 0.5514], ["N", 0.5013, 0.3305, 0.5517], ["N", 0.6609, 0.662, 0.5529], ["N", 0.8323, 0.9975, 0.5523], ["N", 0.6723, 0.168, 0.5507], ["N", 0.8317, 0.4982, 0.5517], ["N", 0.001, 0.832, 0.5523], ["N", 0.0, 0.3395, 0.5508], ["Ga", 0.1681, 0.6669, 0.5128], ["Ga", 0.333, 0.0005, 0.5133], ["Ga", 0.1675, 0.1676, 0.5131], ["Ga", 0.3326, 0.4998, 0.5129], ["Ga", 0.4996, 0.8345, 0.5126], ["Ga", 0.5001, 0.3328, 0.5128], ["Ga", 0.6636, 0.6657, 0.5124], ["Ga", 0.8328, 1.0, 0.5129], ["Ga", 0.6677, 0.1666, 0.5123], ["Ga", 0.833, 0.4975, 0.512], ["Ga", 0.0022, 0.8349, 0.5121], ["Ga", 0.0001, 0.3342, 0.5123], ["N", 0.0, 0.5, 0.4995], ["N", 0.1667, 0.8333, 0.4995], ["N", 0.0, 0.0, 0.4995], ["N", 0.1667, 0.3333, 0.4995], ["N", 0.3333, 0.6667, 0.4995], ["N", 0.3333, 0.1667, 0.4995], ["N", 0.5, 0.5, 0.4995], ["N", 0.6667, 0.8333, 0.4995], ["N", 0.5, 0.0, 0.4995], ["N", 0.6667, 0.3333, 0.4995], ["N", 0.8333, 0.6667, 0.4995], ["N", 0.8333, 0.1667, 0.4995], ["Ga", 0.0, 0.5, 0.4601], ["Ga", 0.1667, 0.8333, 0.4601], ["Ga", 0.0, 0.0, 0.4601], ["Ga", 0.1667, 0.3333, 0.4601], ["Ga", 0.3333, 0.6667, 0.4601], ["Ga", 0.3333, 0.1667, 0.4601], ["Ga", 0.5, 0.5, 0.4601], ["Ga", 0.6667, 0.8333, 0.4601], ["Ga", 0.5, 0.0, 0.4601], ["Ga", 0.6667, 0.3333, 0.4601], ["Ga", 0.8333, 0.6667, 0.4601], ["Ga", 0.8333, 0.1667, 0.4601], ["N", 0.1667, 0.6667, 0.4472], ["N", 0.3333, 1.0, 0.4472], ["N", 0.1667, 0.1667, 0.4472], ["N", 0.3333, 0.5, 0.4472], ["N", 0.5, 0.8333, 0.4472], ["N", 0.5, 0.3333, 0.4472], ["N", 0.6667, 0.6667, 0.4472], ["N", 0.8333, 1.0, 0.4472], ["N", 0.6667, 0.1667, 0.4472], ["N", 0.8333, 0.5, 0.4472], ["N", 0.0, 0.8333, 0.4472], ["N", 1.0, 0.3333, 0.4472], ["Ga", 0.1667, 0.6667, 0.4078], ["Ga", 0.3333, 1.0, 0.4078], ["Ga", 0.1667, 0.1667, 0.4078], ["Ga", 0.3333, 0.5, 0.4078], ["Ga", 0.5, 0.8333, 0.4078], ["Ga", 0.5, 0.3333, 0.4078], ["Ga", 0.6667, 0.6667, 0.4078], ["Ga", 0.8333, 1.0, 0.4078], ["Ga", 0.6667, 0.1667, 0.4078], ["Ga", 0.8333, 0.5, 0.4078], ["Ga", 0.0, 0.8333, 0.4078], ["Ga", 1.0, 0.3333, 0.4078], ["N", 0.0, 0.5, 0.395], ["N", 0.1667, 0.8333, 0.395], ["N", 0.0, 0.0, 0.395], ["N", 0.1667, 0.3333, 0.395], ["N", 0.3333, 0.6667, 0.395], ["N", 0.3333, 0.1667, 0.395], ["N", 0.5, 0.5, 0.395], ["N", 0.6667, 0.8333, 0.395], ["N", 0.5, 0.0, 0.395], ["N", 0.6667, 0.3333, 0.395], ["N", 0.8333, 0.6667, 0.395], ["N", 0.8333, 0.1667, 0.395], ["Ga", 0.0, 0.5, 0.3556], ["Ga", 0.1667, 0.8333, 0.3556], ["Ga", 0.0, 0.0, 0.3556], ["Ga", 0.1667, 0.3333, 0.3556], ["Ga", 0.3333, 0.6667, 0.3556], ["Ga", 0.3333, 0.1667, 0.3556], ["Ga", 0.5, 0.5, 0.3556], ["Ga", 0.6667, 0.8333, 0.3556], ["Ga", 0.5, 0.0, 0.3556], ["Ga", 0.6667, 0.3333, 0.3556], ["Ga", 0.8333, 0.6667, 0.3556], ["Ga", 0.8333, 0.1667, 0.3556], ["N", 0.1667, 0.6667, 0.3427], ["N", 0.3333, 1.0, 0.3427], ["N", 0.1667, 0.1667, 0.3427], ["N", 0.3333, 0.5, 0.3427], ["N", 0.5, 0.8333, 0.3427], ["N", 0.5, 0.3333, 0.3427], ["N", 0.6667, 0.6667, 0.3427], ["N", 0.8333, 1.0, 0.3427], ["N", 0.6667, 0.1667, 0.3427], ["N", 0.8333, 0.5, 0.3427], ["N", 0.0, 0.8333, 0.3427], ["N", 1.0, 0.3333, 0.3427], ["H", 0.3333, 1.0, 0.3222], ["H", 0.1667, 0.1667, 0.3222], ["H", 0.3333, 0.5, 0.3222], ["H", 0.5, 0.8333, 0.3222], ["H", 0.6667, 0.6667, 0.3222], ["H", 0.6667, 0.1667, 0.3222], ["H", 0.8333, 0.5, 0.3222], ["H", 0.0, 0.8333, 0.3222], ["H", 1.0, 0.3333, 0.3222], ["Ga", 0.9988, 0.4998, 0.0059], ["Ga", 0.1623, 0.835, 0.9986], ["Ga", 0.0041, 0.9979, 0.998], ["Ga", 0.1673, 0.335, 0.0006], ["Ga", 0.3392, 0.6716, 0.999], ["Ga", 0.3381, 0.1661, 0.9981], ["Ga", 0.4938, 0.4967, 0.0001], ["Ga", 0.6682, 0.8269, 0.9985], ["Ga", 0.4977, 0.9937, 0.9992], ["Ga", 0.6763, 0.3308, 0.9991], ["Ga", 0.8282, 0.6661, 0.0002], ["Ga", 0.8315, 0.1623, 0.9995], ["N", 0.1679, 0.6692, 0.0116], ["N", 0.3317, 0.9975, 0.0121], ["N", 0.1695, 0.1669, 0.0118], ["N", 0.3302, 0.5024, 0.0135], ["N", 0.506, 0.8328, 0.0131], ["N", 0.5068, 0.3332, 0.0113], ["N", 0.6604, 0.6599, 0.0136], ["N", 0.8367, 0.9978, 0.0112], ["N", 0.6647, 0.1608, 0.0127], ["N", 0.8338, 0.5024, 0.0136], ["N", 0.9962, 0.8311, 0.0131], ["N", 0.9988, 0.3318, 0.013], ["Ga", 0.169, 0.6692, 0.0522], ["Ga", 0.3334, 0.0, 0.0515], ["Ga", 0.1671, 0.1658, 0.0514], ["Ga", 0.3334, 0.501, 0.0523], ["Ga", 0.5018, 0.8337, 0.0519], ["Ga", 0.5009, 0.3332, 0.0513], ["Ga", 0.6653, 0.666, 0.0522], ["Ga", 0.8338, 0.9989, 0.0512], ["Ga", 0.6657, 0.1653, 0.0518], ["Ga", 0.8316, 0.5007, 0.0529], ["Ga", 0.9995, 0.8334, 0.0519], ["Ga", 1.0, 0.3316, 0.0528], ["N", 0.0, 0.5, 0.0651], ["N", 0.1667, 0.8333, 0.0651], ["N", 0.0, 0.0, 0.0651], ["N", 0.1667, 0.3333, 0.0651], ["N", 0.3333, 0.6667, 0.0651], ["N", 0.3333, 0.1667, 0.0651], ["N", 0.5, 0.5, 0.0651], ["N", 0.6667, 0.8333, 0.0651], ["N", 0.5, 0.0, 0.0651], ["N", 0.6667, 0.3333, 0.0651], ["N", 0.8333, 0.6667, 0.0651], ["N", 0.8333, 0.1667, 0.0651], ["Ga", 0.0, 0.5, 0.1045], ["Ga", 0.1667, 0.8333, 0.1045], ["Ga", 0.0, 0.0, 0.1045], ["Ga", 0.1667, 0.3333, 0.1045], ["Ga", 0.3333, 0.6667, 0.1045], ["Ga", 0.3333, 0.1667, 0.1045], ["Ga", 0.5, 0.5, 0.1045], ["Ga", 0.6667, 0.8333, 0.1045], ["Ga", 0.5, 0.0, 0.1045], ["Ga", 0.6667, 0.3333, 0.1045], ["Ga", 0.8333, 0.6667, 0.1045], ["Ga", 0.8333, 0.1667, 0.1045], ["N", 0.1667, 0.6667, 0.1174], ["N", 0.3333, 1.0, 0.1174], ["N", 0.1667, 0.1667, 0.1174], ["N", 0.3333, 0.5, 0.1174], ["N", 0.5, 0.8333, 0.1174], ["N", 0.5, 0.3333, 0.1174], ["N", 0.6667, 0.6667, 0.1174], ["N", 0.8333, 1.0, 0.1174], ["N", 0.6667, 0.1667, 0.1174], ["N", 0.8333, 0.5, 0.1174], ["N", 0.0, 0.8333, 0.1174], ["N", 1.0, 0.3333, 0.1174], ["Ga", 0.1667, 0.6667, 0.1568], ["Ga", 0.3333, 1.0, 0.1568], ["Ga", 0.1667, 0.1667, 0.1568], ["Ga", 0.3333, 0.5, 0.1568], ["Ga", 0.5, 0.8333, 0.1568], ["Ga", 0.5, 0.3333, 0.1568], ["Ga", 0.6667, 0.6667, 0.1568], ["Ga", 0.8333, 1.0, 0.1568], ["Ga", 0.6667, 0.1667, 0.1568], ["Ga", 0.8333, 0.5, 0.1568], ["Ga", 0.0, 0.8333, 0.1568], ["Ga", 1.0, 0.3333, 0.1568], ["N", 0.0, 0.5, 0.1697], ["N", 0.1667, 0.8333, 0.1697], ["N", 0.0, 0.0, 0.1697], ["N", 0.1667, 0.3333, 0.1697], ["N", 0.3333, 0.6667, 0.1697], ["N", 0.3333, 0.1667, 0.1697], ["N", 0.5, 0.5, 0.1697], ["N", 0.6667, 0.8333, 0.1697], ["N", 0.5, 0.0, 0.1697], ["N", 0.6667, 0.3333, 0.1697], ["N", 0.8333, 0.6667, 0.1697], ["N", 0.8333, 0.1667, 0.1697], ["Ga", 0.0, 0.5, 0.2091], ["Ga", 0.1667, 0.8333, 0.2091], ["Ga", 0.0, 0.0, 0.2091], ["Ga", 0.1667, 0.3333, 0.2091], ["Ga", 0.3333, 0.6667, 0.2091], ["Ga", 0.3333, 0.1667, 0.2091], ["Ga", 0.5, 0.5, 0.2091], ["Ga", 0.6667, 0.8333, 0.2091], ["Ga", 0.5, 0.0, 0.2091], ["Ga", 0.6667, 0.3333, 0.2091], ["Ga", 0.8333, 0.6667, 0.2091], ["Ga", 0.8333, 0.1667, 0.2091], ["N", 0.1667, 0.6667, 0.2219], ["N", 0.3333, 1.0, 0.2219], ["N", 0.1667, 0.1667, 0.2219], ["N", 0.3333, 0.5, 0.2219], ["N", 0.5, 0.8333, 0.2219], ["N", 0.5, 0.3333, 0.2219], ["N", 0.6667, 0.6667, 0.2219], ["N", 0.8333, 1.0, 0.2219], ["N", 0.6667, 0.1667, 0.2219], ["N", 0.8333, 0.5, 0.2219], ["N", 0.0, 0.8333, 0.2219], ["N", 1.0, 0.3333, 0.2219], ["H", 0.3333, 1.0, 0.2425], ["H", 0.1667, 0.1667, 0.2425], ["H", 0.3333, 0.5, 0.2425], ["H", 0.5, 0.8333, 0.2425], ["H", 0.6667, 0.6667, 0.2425], ["H", 0.6667, 0.1667, 0.2425], ["H", 0.8333, 0.5, 0.2425], ["H", 0.0, 0.8333, 0.2425], ["H", 1.0, 0.3333, 0.2425], ["B", 0.7381, 0.3775, 0.8518], ["B", 0.764, 0.2879, 0.7328], ["B", 0.0272, 0.2456, 0.8635], ["O", 0.904, 0.1574, 0.8738], ["B", 0.9948, 0.2691, 0.6139], ["O", 0.672, 0.3098, 0.6015], ["O", 0.6818, 0.2296, 0.7105], ["O", 0.0792, 0.1438, 0.7312], ["O", 0.4642, 0.1681, 0.8295], ["O", 0.4897, 0.9668, 0.9629], ["O", 0.8484, 0.1808, 0.9628], ["O", 0.9974, 0.3005, 0.6401], ["O", 0.2555, 0.3611, 0.6806], ["B", 0.0987, 0.6699, 0.6135], ["B", 0.3071, 0.6383, 0.7713], ["B", 0.1749, 0.7678, 0.8604], ["B", 0.0749, 0.9049, 0.9494], ["O", 0.0122, 0.4402, 0.6878], ["O", 0.3646, 0.3286, 0.6426], ["O", 0.8108, 0.4898, 0.8701], ["B", 0.9364, 0.611, 0.8718], ["O", 0.5079, 0.7235, 0.6419], ["B", 0.5457, 0.1991, 0.7032], ["O", 0.3641, 0.3409, 0.7726], ["B", 0.3081, 0.3708, 0.9539], ["O", 0.0235, 0.985, 0.9606], ["O", 0.8929, 0.6407, 0.7777], ["O", 0.7958, 0.6516, 0.9639], ["B", 0.3208, 0.1043, 0.8223], ["O", 0.5633, 0.9051, 0.7441], ["O", 0.3023, 0.1377, 0.7969], ["O", 0.215, 0.5352, 0.786], ["O", 0.1914, 0.1146, 0.8802], ["O", 0.3788, 0.6819, 0.6016], ["B", 0.4267, 0.838, 0.9498], ["B", 0.8016, 0.2633, 0.9504], ["Sr", 0.8566, 0.4204, 0.6519], ["O", 0.2904, 0.7723, 0.8542], ["O", 0.1302, 0.8362, 0.9623], ["Sr", 0.5583, 0.079, 0.9098], ["O", 0.534, 0.672, 0.8127], ["Sr", 0.8135, 0.0259, 0.754], ["B", 0.7214, 0.7064, 0.9503], ["O", 0.8006, 0.2698, 0.9235], ["O", 0.0395, 0.6604, 0.8534], ["O", 0.4883, 0.9305, 0.649], ["O", 0.4169, 0.647, 0.7543], ["O", 0.0703, 0.8996, 0.9209], ["B", 0.9381, 0.8896, 0.6199], ["O", 0.5592, 0.83, 0.6847], ["O", 0.1682, 0.1288, 0.6641], ["O", 0.7623, 0.3675, 0.8263], ["O", 0.0023, 0.5495, 0.6006], ["B", 0.2588, 0.2654, 0.6639], ["B", 0.4603, 0.7943, 0.7544], ["O", 0.3395, 0.7796, 0.7685], ["O", 0.127, 0.3297, 0.601], ["O", 0.5087, 0.2656, 0.9246], ["O", 0.3423, 0.1928, 0.6034], ["O", 0.1811, 0.8231, 0.6719], ["O", 0.8716, 0.8496, 0.765], ["O", 0.5226, 0.0554, 0.5999], ["O", 0.1494, 0.3034, 0.8796], ["O", 0.7187, 0.2958, 0.7575], ["B", 0.0136, 0.4624, 0.7142], ["O", 0.8702, 0.1882, 0.6005], ["O", 0.3202, 0.7131, 0.6691], ["O", 0.6774, 0.7911, 0.9626], ["O", 0.6882, 0.9277, 0.8025], ["Sr", 0.7533, 0.121, 0.834], ["B", 0.509, 0.7411, 0.6141], ["B", 0.612, 0.4509, 0.6971], ["Sr", 0.2812, 0.8439, 0.7173], ["O", 0.4359, 0.468, 0.9643], ["O", 0.9087, 0.3346, 0.7301], ["B", 0.2728, 0.245, 0.7891], ["Sr", 0.9743, 0.4706, 0.7741], ["Sr", 0.7171, 0.7184, 0.6767], ["O", 0.7106, 0.4863, 0.6777], ["O", 0.1793, 0.3412, 0.9632], ["O", 0.4505, 0.4471, 0.6019], ["O", 0.4397, 0.837, 0.9229], ["B", 0.6088, 0.1783, 0.6122], ["O", 0.3943, 0.0918, 0.8746], ["O", 0.5203, 0.3106, 0.7055], ["O", 0.0959, 0.5738, 0.7295], ["O", 0.9596, 0.6828, 0.8965], ["O", 0.3509, 0.1649, 0.9617], ["O", 0.3569, 0.7075, 0.9628], ["O", 0.6281, 0.2612, 0.866], ["B", 0.6074, 0.0532, 0.6535], ["O", 0.1592, 0.802, 0.603], ["O", 0.5576, 0.9441, 0.8648], ["B", 0.0444, 0.2472, 0.809], ["Sr", 0.9907, 0.1985, 0.6848], ["O", 0.5847, 0.5463, 0.7088], ["B", 0.0651, 0.8207, 0.8999], ["O", 0.3124, 0.3048, 0.9305], ["B", 0.4685, 0.8015, 0.6615], ["O", 0.7916, 0.9637, 0.702], ["B", 0.21, 0.733, 0.6608], ["O", 0.221, 0.0186, 0.8395], ["B", 0.2483, 0.0373, 0.868], ["B", 0.8844, 0.7464, 0.7712], ["O", 0.1655, 0.9715, 0.7323], ["B", 0.2421, 0.2522, 0.8709], ["O", 0.6866, 0.665, 0.9246], ["B", 0.3854, 0.3213, 0.6152], ["O", 0.4507, 0.0752, 0.6937], ["Sr", 0.2546, 0.4965, 0.6408], ["O", 0.7618, 0.3455, 0.9658], ["O", 0.1288, 0.6441, 0.6392], ["O", 0.882, 0.7971, 0.6372], ["B", 0.4934, 0.1758, 0.8568], ["O", 0.0467, 0.293, 0.8365], ["Sr", 0.575, 0.3268, 0.7871], ["Sr", 0.0131, 0.1633, 0.9229], ["O", 0.3477, 0.3278, 0.8549], ["Sr", 0.3565, 0.4268, 0.7269], ["Sr", 0.4611, 0.634, 0.9194], ["Sr", 0.7383, 0.4709, 0.9237], ["B", 0.612, 0.7986, 0.8075], ["B", 0.4673, 0.8113, 0.8663], ["O", 0.4467, 0.687, 0.8717], ["O", 0.9329, 0.2145, 0.794], ["Sr", 0.3109, 0.5165, 0.8339], ["B", 0.398, 0.2431, 0.9385], ["O", 0.1636, 0.2454, 0.8023], ["O", 0.9973, 0.9826, 0.6017], ["O", 0.7113, 0.0653, 0.6701], ["O", 0.6302, 0.1743, 0.6402], ["Sr", 0.3204, 0.0441, 0.6497], ["B", 0.685, 0.9533, 0.6876], ["O", 0.165, 0.8743, 0.8789], ["O", 0.6347, 0.8075, 0.6013], ["B", 0.1207, 0.0551, 0.7316]]}, "definitions": "The barrier for holes is the channel's valence edge less the insulator's, and that for electrons is the insulator's conduction edge less the channel's. By our own rule, the glass's valence edge passes over one filled level for every 20 anions, which in oxides usually puts it 0.2 to 0.7 eV under the highest, and with nitrogen can put it further. Its conduction edge passes over up to as many empty levels that are spread over fewer than ten atoms.", "run_times": ["r²SCAN and HSE06 on the channel's crystal (4 atoms): 11 s on 16 vCPUs (Intel Xeon).", "melt, quench and vibrations of the glass with PET-MAD, 6 runs (122 atoms): 3,415 to 3,608 s each on 4 vCPUs (AMD EPYC).", "r²SCAN relaxation of the glass in the DFT code, 6 runs (122 atoms): 306 to 1,105 s each on 16 vCPUs (AMD EPYC, Intel Xeon).", "levels of the glass in the DFT code, once with HSE06 and twice with dielectric-dependent PBE0, 6 runs (122 atoms): 267 to 363 s each on 16 vCPUs (AMD EPYC).", "melt and quench of the insulator on the channel with PET-MAD, 10 runs (304 atoms): 1,252 to 2,907 s each on 16 vCPUs (AMD EPYC).", "r²SCAN relaxation of the stack in the DFT code, 10 runs (394 atoms): 636 to 1,874 s each on 16 vCPUs (Intel Xeon)."]}